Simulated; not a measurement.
{"material": "amorphous SiO₂/largely crystalline HfO₂ with an oxide layer of 50% Ac and 50% Ce, at 3.6×10¹⁴ cations/cm²", "family": "thinner and thicker dipole layers between amorphous silica and largely crystalline hafnia", "design": {"dopant": "Ce", "codopant": "Ac", "share": 50, "cations": 4}, "added_cations_1e14_per_cm2": {"Ac": 1.81, "Ce": 1.81}, "method": "Learned potentials made this structure. NEP89 quenched the two films, and PET-MAD relaxed them, and then, with every mass set to 25 u, melted the middle of the stack at 5000 K, held it at 3200 K for 4.5 ps, cooled it to 1400 K in 9 ps and then to 100 K, and relaxed it. r²SCAN at 500 eV (PAW, Γ point, dipole correction) then relaxed it for up to 12 steps, towards 0.12 eV/Å. Atoms tagged 0 stayed where the potentials put them, and those tagged 2 moved as one body. The undoped stacks' and crystalline oxides' values were calculated beforehand in the DFT code, with the same PAW files. A threshold shift is the vacuum step of a blank, which is the same stack with a layer of HfO₂, less this stack's. The blank's layer has as many cations as this one. What HSE06 adds to the blank is taken from a blank with eight. No cell was tested for whether bonds still join the silica to the hafnia.", "check_against_measurements": "At this dose the method failed its check. With La, Al and Y, mean shifts from the blank were 0.165 V off, where predicting no shift gives 0.166, though the three came out in the measured order. From the stack with no layer, which wasn't the check's zero, they were 0.05 V off. The measured values were interpolated or scaled from other doses, and the other elements and quantities are unchecked at this one. No measured shift was compared for Ac. No measured shift was compared for Ce.", "limits": "There is no silicon channel, gate metal or fixed charge, and the layer was put at the interface by hand. The potentials have no explicit long-range electrostatics. PET-MAD's energies favour large dipoles more than r²SCAN's do, so it probably exaggerates differences between layers. The slab's free faces can set its gap. The melt's height is fixed by an assumed volume for each oxide, which the added thickness mostly repeats.", "note": "This is one small glass. Its step scatters from glass to glass by 0.6 to 1.2 V, depending on the layer, so only the mean of many is a prediction. A state's shares are as the DFT code divides it among the atoms, and another division would give other shares.", "zero_of_the_shifts": "The blank only adds HfO₂ to HfO₂, which should shift nothing, yet its vacuum step lies 0.21 ± 0.05 V from that of the stack with no layer, for an unknown cause. So the zero of these shifts is unsure by about that much, and those from the blank were mostly more negative than the measured ones.", "threshold_shift_of_all_cells_V": {"mean": -0.385, "standard_error": 0.079, "cells": 124, "mean_from_the_stack_with_no_layer": -0.179}, "r2SCAN": {"vacuum_step_hafnia_less_silica_eV": -0.58, "slab_gap_eV": 1.117, "highest_filled_state_shares": {"O": 0.95, "Si": 0.0, "Hf": 0.05, "Ce": 0.0, "Ac": 0.0}, "lowest_empty_state_shares": {"O": 0.04, "Si": 0.0, "Hf": 0.0, "Ce": 0.96, "Ac": 0.0}, "threshold_shift_V": -1.122, "largest_force_left_eV_per_angstrom": 0.09, "dopants": {"Ac": {"effective_coordination_number": 5.95, "oxygen_bond_angstrom": 2.563, "share_of_its_oxygens_on_Si": 0.23, "share_of_its_oxygens_on_Hf": 0.85}, "Ce": {"effective_coordination_number": 4.08, "oxygen_bond_angstrom": 2.167, "share_of_its_oxygens_on_Si": 0.4, "share_of_its_oxygens_on_Hf": 0.6}}, "Si_O_Si_bridges": 44, "oxygens_on_one_Si": 8, "O_O_bonds": 0}, "structure_from_the_learned_potentials": {"cell_angstrom": [10.5, 10.5, 28.0], "elements": "O Si Si O O Si Si O O Si O O Si O O O O O Si O O O O O O O O O Si O O Si O O O Si Si O O O Si O O O Si O O Si O O Si Si Si O Si O O O O Si O O Si Si Si O Si Si O O O O O O Hf O Hf Hf O O O O Hf Hf O Hf O O O O O O Hf Hf O O Hf Hf O O Hf O O Hf Hf O O O O Hf Hf O O Hf O O Hf O O O O O Hf O O Hf O Hf O Hf O O O O Hf O O O Hf O O O O Hf O Ce Ac O O O O Ac O O Ce", "tags": "01110100000101101000111101010101000000001111011110100011100101011101100111221122212122111222121122112212222111121121112212121211122222121122112111111111111", "positions_angstrom": [[0.079, 10.281, 7.591], [9.418, 4.612, 12.616], [7.074, 5.606, 10.73], [0.345, 5.017, 11.939], [1.404, 2.57, 7.387], [6.358, 3.147, 8.998], [5.028, 10.358, 6.955], [2.867, 2.865, 5.277], [10.083, 4.404, 7.61], [9.795, 4.608, 5.999], [2.537, 8.238, 8.359], [8.049, 4.825, 11.726], [1.362, 2.436, 5.765], [8.994, 9.101, 11.55], [4.619, 0.365, 10.845], [9.0, 10.304, 5.432], [5.665, 6.064, 11.501], [5.268, 10.115, 8.534], [1.043, 3.939, 8.187], [8.203, 4.44, 5.648], [8.598, 9.127, 8.975], [4.343, 8.974, 16.948], [5.688, 3.54, 14.519], [0.738, 8.979, 10.032], [4.459, 1.349, 6.651], [6.851, 2.014, 10.147], [0.972, 0.906, 5.375], [4.286, 8.097, 10.456], [0.024, 10.211, 5.953], [2.885, 5.805, 11.579], [4.045, 9.175, 6.422], [5.264, 1.868, 10.718], [6.815, 3.069, 7.431], [0.403, 8.743, 5.432], [2.076, 5.134, 7.792], [9.358, 0.05, 8.643], [3.682, 5.298, 8.014], [0.218, 3.483, 5.238], [10.279, 6.094, 5.549], [7.656, 1.917, 5.312], [4.212, 6.46, 10.813], [0.775, 10.044, 12.428], [9.22, 5.778, 13.735], [6.997, 8.479, 14.242], [0.621, 7.326, 6.172], [4.141, 5.535, 9.508], [1.304, 3.936, 9.82], [5.1, 9.514, 10.074], [6.572, 9.232, 10.701], [2.228, 7.192, 5.961], [10.419, 9.855, 11.095], [4.264, 2.882, 6.123], [7.805, 0.562, 6.177], [8.265, 0.832, 7.722], [5.057, 2.234, 13.672], [4.786, 2.765, 9.429], [6.773, 4.652, 9.465], [6.435, 10.212, 6.172], [4.238, 3.925, 7.38], [0.589, 9.802, 14.096], [4.31, 6.599, 7.26], [1.968, 9.976, 14.924], [3.308, 7.849, 6.97], [1.463, 5.256, 10.833], [1.123, 7.81, 9.013], [9.897, 0.589, 10.095], [7.058, 3.302, 5.86], [7.988, 8.56, 10.349], [1.085, 6.52, 9.942], [5.545, 3.432, 5.243], [0.199, 7.421, 7.756], [4.936, 2.661, 12.085], [9.589, 7.275, 19.135], [0.731, 4.169, 14.932], [4.18, 3.791, 21.236], [0.298, 3.794, 22.71], [5.598, 8.842, 18.609], [10.462, 6.42, 15.223], [5.596, 5.546, 20.753], [3.066, 5.541, 20.948], [2.74, 0.29, 22.758], [4.759, 3.68, 19.077], [6.844, 2.04, 22.336], [1.073, 5.374, 18.794], [8.317, 5.542, 20.948], [6.845, 9.04, 22.336], [6.81, 4.757, 17.313], [9.752, 0.397, 19.162], [2.023, 6.642, 15.424], [7.989, 7.29, 22.76], [5.549, 3.794, 22.708], [5.593, 2.044, 20.751], [3.12, 7.288, 16.938], [1.595, 9.039, 22.338], [10.418, 8.348, 14.38], [9.521, 4.329, 19.058], [1.594, 5.54, 22.339], [4.181, 7.292, 21.237], [0.038, 5.605, 17.121], [7.429, 2.272, 18.046], [1.594, 2.04, 22.336], [0.299, 0.294, 22.71], [1.687, 0.004, 18.171], [9.432, 3.791, 21.236], [9.431, 7.293, 21.236], [0.298, 7.296, 22.712], [0.344, 2.045, 20.753], [1.684, 3.552, 19.005], [1.613, 7.556, 18.255], [8.576, 0.51, 17.451], [5.203, 5.55, 18.399], [3.067, 9.04, 20.948], [10.046, 0.546, 14.405], [8.569, 5.861, 18.038], [7.99, 0.29, 22.759], [9.583, 9.347, 17.075], [9.942, 2.663, 15.001], [2.145, 2.169, 16.785], [2.739, 7.288, 22.761], [3.066, 2.043, 20.947], [10.032, 1.974, 17.015], [8.316, 9.042, 20.948], [5.616, 1.804, 18.713], [2.74, 3.79, 22.762], [3.003, 5.407, 17.82], [9.43, 0.292, 21.235], [6.046, 0.946, 13.641], [6.87, 2.93, 16.198], [4.437, 0.21, 19.11], [4.18, 0.292, 21.235], [5.548, 0.295, 22.709], [0.346, 5.546, 20.754], [8.317, 2.042, 20.946], [5.548, 7.294, 22.712], [0.284, 9.015, 18.591], [0.345, 9.044, 20.752], [9.45, 3.079, 13.067], [5.02, 2.043, 16.801], [6.845, 5.54, 22.338], [5.595, 9.044, 20.753], [4.258, 7.298, 19.084], [8.44, 3.855, 15.458], [7.99, 3.79, 22.761], [0.854, 1.85, 18.503], [8.613, 6.725, 16.173], [3.232, 0.47, 16.351], [2.997, 4.113, 15.621], [3.634, 1.978, 14.385], [7.826, 6.965, 10.255], [6.871, 10.313, 18.249], [4.81, 6.18, 16.366], [6.854, 6.137, 14.827], [7.827, 1.178, 15.64], [6.756, 7.094, 18.458], [7.782, 10.197, 13.846]]}, "structure_after_r2SCAN": {"cell_angstrom": [10.5, 10.5, 28.0], "elements": "O Si Si O O Si Si O O Si O O Si O O O O O Si O O O O O O O O O Si O O Si O O O Si Si O O O Si O O O Si O O Si O O Si Si Si O Si O O O O Si O O Si Si Si O Si Si O O O O O O Hf O Hf Hf O O O O Hf Hf O Hf O O O O O O Hf Hf O O Hf Hf O O Hf O O Hf Hf O O O O Hf Hf O O Hf O O Hf O O O O O Hf O O Hf O Hf O Hf O O O O Hf O O O Hf O O O O Hf O Ce Ac O O O O Ac O O Ce", "tags": "01110100000101101000111101010101000000001111011110100011100101011101100111221122212122111222121122112212222111121121112212121211122222121122112111111111111", "positions_angstrom": [[0.079, 10.281, 7.591], [9.392, 4.638, 12.591], [7.058, 5.605, 10.695], [0.34, 5.022, 11.939], [1.404, 2.57, 7.387], [6.333, 3.142, 8.994], [5.028, 10.358, 6.955], [2.867, 2.865, 5.277], [10.083, 4.404, 7.61], [9.795, 4.608, 5.999], [2.537, 8.238, 8.359], [8.051, 4.812, 11.654], [1.362, 2.436, 5.765], [9.002, 9.071, 11.516], [4.611, 0.361, 10.847], [9.0, 10.304, 5.432], [5.662, 6.069, 11.488], [5.268, 10.115, 8.534], [1.043, 3.939, 8.187], [8.203, 4.44, 5.648], [8.603, 9.122, 8.948], [4.253, 9.095, 16.898], [5.622, 3.617, 14.448], [0.754, 8.993, 10.034], [4.459, 1.349, 6.651], [6.826, 2.034, 10.164], [0.972, 0.906, 5.375], [4.287, 8.1, 10.447], [0.024, 10.211, 5.953], [2.881, 5.82, 11.566], [4.045, 9.175, 6.422], [5.228, 1.873, 10.708], [6.815, 3.069, 7.431], [0.403, 8.743, 5.432], [2.076, 5.134, 7.792], [9.358, 0.05, 8.643], [3.682, 5.298, 8.014], [0.218, 3.483, 5.238], [10.279, 6.094, 5.549], [7.656, 1.917, 5.312], [4.209, 6.467, 10.803], [0.735, 10.102, 12.432], [9.152, 5.837, 13.662], [6.918, 8.615, 14.141], [0.621, 7.326, 6.172], [4.138, 5.533, 9.504], [1.294, 3.941, 9.816], [5.102, 9.517, 10.073], [6.58, 9.239, 10.671], [2.228, 7.192, 5.961], [10.414, 9.858, 11.093], [4.264, 2.882, 6.123], [7.805, 0.562, 6.177], [8.265, 0.832, 7.722], [5.006, 2.298, 13.615], [4.762, 2.728, 9.386], [6.724, 4.66, 9.431], [6.435, 10.212, 6.172], [4.238, 3.925, 7.38], [0.538, 9.863, 14.103], [4.31, 6.599, 7.26], [1.912, 10.007, 14.94], [3.308, 7.849, 6.97], [1.453, 5.262, 10.834], [1.122, 7.817, 9.017], [9.885, 0.591, 10.093], [7.058, 3.302, 5.86], [7.988, 8.553, 10.322], [1.079, 6.523, 9.938], [5.545, 3.432, 5.243], [0.199, 7.421, 7.756], [4.835, 2.716, 12.028], [9.488, 7.399, 19.073], [0.657, 4.301, 14.882], [4.078, 3.911, 21.185], [0.197, 3.914, 22.66], [5.5, 8.958, 18.571], [10.4, 6.47, 15.172], [5.494, 5.666, 20.702], [2.964, 5.661, 20.897], [2.638, 0.41, 22.708], [4.696, 3.804, 19.031], [6.742, 2.16, 22.286], [0.982, 5.482, 18.753], [8.216, 5.662, 20.898], [6.743, 9.16, 22.286], [6.719, 4.872, 17.229], [9.662, 0.506, 19.113], [1.949, 6.744, 15.372], [7.888, 7.41, 22.709], [5.447, 3.914, 22.657], [5.491, 2.164, 20.7], [3.031, 7.403, 16.886], [1.493, 9.159, 22.287], [10.331, 8.427, 14.343], [9.429, 4.448, 19.003], [1.493, 5.66, 22.288], [4.08, 7.412, 21.187], [-0.042, 5.705, 17.078], [7.35, 2.386, 17.99], [1.493, 2.16, 22.286], [0.197, 0.414, 22.659], [1.596, 0.126, 18.132], [9.33, 3.911, 21.186], [9.329, 7.413, 21.186], [0.196, 7.416, 22.662], [0.242, 2.165, 20.702], [1.594, 3.664, 18.966], [1.523, 7.67, 18.202], [8.484, 0.602, 17.427], [5.113, 5.665, 18.337], [2.965, 9.16, 20.898], [10.01, 0.625, 14.406], [8.483, 5.979, 17.965], [7.888, 0.41, 22.708], [9.499, 9.459, 17.018], [9.924, 2.77, 14.998], [2.012, 2.282, 16.715], [2.638, 7.408, 22.71], [2.964, 2.163, 20.896], [9.92, 2.074, 16.982], [8.215, 9.162, 20.897], [5.543, 1.922, 18.675], [2.639, 3.91, 22.711], [2.921, 5.527, 17.776], [9.329, 0.412, 21.184], [6.055, 1.058, 13.528], [6.805, 3.035, 16.156], [4.336, 0.339, 19.039], [4.078, 0.412, 21.185], [5.446, 0.416, 22.658], [0.244, 5.666, 20.703], [8.215, 2.162, 20.896], [5.446, 7.414, 22.661], [0.193, 9.12, 18.545], [0.243, 9.164, 20.702], [9.414, 3.106, 13.055], [4.929, 2.178, 16.768], [6.744, 5.66, 22.287], [5.494, 9.164, 20.703], [4.165, 7.421, 19.03], [8.391, 3.928, 15.417], [7.889, 3.91, 22.71], [0.748, 1.972, 18.466], [8.541, 6.812, 16.094], [3.158, 0.589, 16.358], [2.977, 4.219, 15.581], [3.609, 1.986, 14.351], [7.802, 6.963, 10.205], [6.781, 10.432, 18.244], [4.71, 6.283, 16.294], [6.764, 6.224, 14.759], [7.713, 1.232, 15.604], [6.661, 7.211, 18.388], [7.774, 10.311, 13.844]]}, "run_times": ["melt and quench of 2 cells with the learned potential PET-MAD, 64 runs (155 atoms): 1,849 to 4,348 s each on 4 vCPUs (AMD EPYC, Intel Xeon).", "r²SCAN relaxation, 128 runs (155 atoms): 403 to 8,822 s each on 16 vCPUs (AMD EPYC, Intel Xeon).", "HSE06 single point, 4 runs (155 atoms): 722 to 1,228 s each on 16 vCPUs (AMD EPYC, Intel Xeon)."]}